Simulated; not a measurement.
{"series": "Ions by the loss of X from MoMeX2, in the gas", "what_changes": "the ligand X", "about": "These values are gathered from the members' own records, and the series may have further members that aren't given here. A pair of members is compared in the methods that have both. The methods disagree on it if two put it in opposite orders, each by more than any stated margin, and it's otherwise too close to tell if one is within that margin. Signs are counted likewise. A percentage is null where the mean size is within the margin. Agreement between methods doesn't show that they're right.", "quantities": [{"quantity": "the threshold at 0 K of dissociative attachment, with the electron on what is lost, in eV", "methods_and_checks": ["A threshold is the least energy that an electron has to bring for the parts at rest, with no barrier or resonance calculated, and a negative one means that the step gives out energy. Single points in PySCF, in a triple-zeta basis with diffuse functions (quadruple zeta for CCSD(T)), on ωB97X-D3(BJ) structures, with a shared spin–orbit shift and, unless the value is vertical, zero-point energy. A member may never have been made. Each ion has the lowest form that any start reached. Other isomers weren't searched for, and may lie lower. Thresholds of attachment aren't checked against measurements."], "members": [{"member": "e⁻ + MoCp2Me → MoCpMe + Cp⁻ (X = Cp)", "ωB97M-V": 2.41, "PBE0-D3(BJ)": 2.33, "r²SCAN-D4": 2.29, "B2GP-PLYP-D3(BJ)": 2.6}, {"member": "e⁻ + MoMeF2 → MoMeF + F⁻ (X = F)", "ωB97M-V": 2.13, "PBE0-D3(BJ)": 2.1, "r²SCAN-D4": 2.16, "B2GP-PLYP-D3(BJ)": 2.09, "CCSD(T)": 2.1}, {"member": "e⁻ + MoMeCl2 → MoMeCl + Cl⁻ (X = Cl)", "ωB97M-V": 0.49, "PBE0-D3(BJ)": 0.54, "r²SCAN-D4": 0.55, "B2GP-PLYP-D3(BJ)": 0.6, "CCSD(T)": 0.54}], "agreement": {"margin": 0.05, "all methods": {"on_each_member's_sign": {"agree": 3, "disagree": 0}, "on_each_pair's_order": {"agree": 3, "disagree": 0}}, "PBE0-D3(BJ) against ωB97M-V": {"on_each_member's_sign": {"agree": 3, "disagree": 0}, "on_each_pair's_order": {"agree": 3, "disagree": 0}, "mean_difference": -0.02, "mean_absolute_difference_as_percent_of_the_mean_size": 3.2, "mean_absolute_difference_in_changes_between_members_as_percent_of_their_mean_size": 6.8}, "r²SCAN-D4 against ωB97M-V": {"on_each_member's_sign": {"agree": 3, "disagree": 0}, "on_each_pair's_order": {"agree": 3, "disagree": 0}, "mean_difference": -0.01, "mean_absolute_difference_as_percent_of_the_mean_size": 4.2, "mean_absolute_difference_in_changes_between_members_as_percent_of_their_mean_size": 9.4}, "B2GP-PLYP-D3(BJ) against ωB97M-V": {"on_each_member's_sign": {"agree": 3, "disagree": 0}, "on_each_pair's_order": {"agree": 3, "disagree": 0}, "mean_difference": 0.0867, "mean_absolute_difference_as_percent_of_the_mean_size": 6.8, "mean_absolute_difference_in_changes_between_members_as_percent_of_their_mean_size": 12.0}, "CCSD(T) against ωB97M-V": {"on_each_member's_sign": {"agree": 2, "disagree": 0}, "on_each_pair's_order": {"agree": 1, "disagree": 0}, "mean_difference": 0.01, "mean_absolute_difference_as_percent_of_the_mean_size": 3.1, "mean_absolute_difference_in_changes_between_members_as_percent_of_their_mean_size": 4.9}}}, {"quantity": "the threshold at 0 K of dissociative ionisation, in eV", "methods_and_checks": ["A threshold is the least energy that an electron has to bring for the parts at rest, with no barrier or resonance calculated, and a negative one means that the step gives out energy. Single points in PySCF, in a triple-zeta basis with diffuse functions (quadruple zeta for CCSD(T)), on ωB97X-D3(BJ) structures, with a shared spin–orbit shift and, unless the value is vertical, zero-point energy. A member may never have been made. Each ion has the lowest form that any start reached. Other isomers weren't searched for, and may lie lower. The check that follows covers only the members that are marked as within it. On 16 measured thresholds of dissociative ionisation (of halomethanes, three hydrides and three carbonyls), ωB97M-V is off by a mean of 0.25 eV (2.1%), which passes the limit of 3% that was set beforehand, as do its trends."], "members": [{"member": "e⁻ + MoCp2Me → MoCpMe⁺ + Cp + 2 e⁻ (X = Cp)", "ωB97M-V": 10.35, "PBE0-D3(BJ)": 10.12, "r²SCAN-D4": 10.04, "B2GP-PLYP-D3(BJ)": 10.62}, {"member": "e⁻ + MoMeF2 → MoMeF⁺ + F + 2 e⁻ (X = F)", "ωB97M-V": 13.39, "PBE0-D3(BJ)": 13.35, "r²SCAN-D4": 13.59, "B2GP-PLYP-D3(BJ)": 13.46, "CCSD(T)": 13.55}, {"member": "e⁻ + MoMeCl2 → MoMeCl⁺ + Cl + 2 e⁻ (X = Cl)", "ωB97M-V": 12.05, "PBE0-D3(BJ)": 12.08, "r²SCAN-D4": 12.2, "B2GP-PLYP-D3(BJ)": 12.12, "CCSD(T)": 12.15}], "agreement": {"margin": 0.05, "all methods": {"on_each_member's_sign": {"agree": 3, "disagree": 0}, "on_each_pair's_order": {"agree": 3, "disagree": 0}}, "PBE0-D3(BJ) against ωB97M-V": {"on_each_member's_sign": {"agree": 3, "disagree": 0}, "on_each_pair's_order": {"agree": 3, "disagree": 0}, "mean_difference": -0.08, "mean_absolute_difference_as_percent_of_the_mean_size": 0.8, "mean_absolute_difference_in_changes_between_members_as_percent_of_their_mean_size": 8.6}, "r²SCAN-D4 against ωB97M-V": {"on_each_member's_sign": {"agree": 3, "disagree": 0}, "on_each_pair's_order": {"agree": 3, "disagree": 0}, "mean_difference": 0.0133, "mean_absolute_difference_as_percent_of_the_mean_size": 1.8, "mean_absolute_difference_in_changes_between_members_as_percent_of_their_mean_size": 16.8}, "B2GP-PLYP-D3(BJ) against ωB97M-V": {"on_each_member's_sign": {"agree": 3, "disagree": 0}, "on_each_pair's_order": {"agree": 3, "disagree": 0}, "mean_difference": 0.137, "mean_absolute_difference_as_percent_of_the_mean_size": 1.1, "mean_absolute_difference_in_changes_between_members_as_percent_of_their_mean_size": 6.6}, "CCSD(T) against ωB97M-V": {"on_each_member's_sign": {"agree": 2, "disagree": 0}, "on_each_pair's_order": {"agree": 1, "disagree": 0}, "mean_difference": 0.13, "mean_absolute_difference_as_percent_of_the_mean_size": 1.0, "mean_absolute_difference_in_changes_between_members_as_percent_of_their_mean_size": 4.5}}}, {"quantity": "the threshold at 0 K of dissociative attachment, with the electron on what remains, in eV", "methods_and_checks": ["A threshold is the least energy that an electron has to bring for the parts at rest, with no barrier or resonance calculated, and a negative one means that the step gives out energy. Single points in PySCF, in a triple-zeta basis with diffuse functions (quadruple zeta for CCSD(T)), on ωB97X-D3(BJ) structures, with a shared spin–orbit shift and, unless the value is vertical, zero-point energy. A member may never have been made. Each ion has the lowest form that any start reached. Other isomers weren't searched for, and may lie lower. Thresholds of attachment aren't checked against measurements."], "members": [{"member": "e⁻ + MoCp2Me → MoCpMe⁻ + Cp (X = Cp)", "ωB97M-V": 3.68, "PBE0-D3(BJ)": 3.7, "r²SCAN-D4": 3.56, "B2GP-PLYP-D3(BJ)": 3.8}, {"member": "e⁻ + MoMeF2 → MoMeF⁻ + F (X = F)", "note": "The quartet of MoMeF⁻ lies too close to its sextet to be sure of its spin.", "ωB97M-V": 4.53, "PBE0-D3(BJ)": 4.36, "r²SCAN-D4": 4.57, "B2GP-PLYP-D3(BJ)": 4.49, "CCSD(T)": 4.37}, {"member": "e⁻ + MoMeCl2 → MoMeCl⁻ + Cl (X = Cl)", "ωB97M-V": 2.6, "PBE0-D3(BJ)": 2.57, "r²SCAN-D4": 2.7, "B2GP-PLYP-D3(BJ)": 2.63, "CCSD(T)": 2.46}], "agreement": {"margin": 0.05, "all methods": {"on_each_member's_sign": {"agree": 3, "disagree": 0}, "on_each_pair's_order": {"agree": 3, "disagree": 0}}, "PBE0-D3(BJ) against ωB97M-V": {"on_each_member's_sign": {"agree": 3, "disagree": 0}, "on_each_pair's_order": {"agree": 3, "disagree": 0}, "mean_difference": -0.06, "mean_absolute_difference_as_percent_of_the_mean_size": 2.0, "mean_absolute_difference_in_changes_between_members_as_percent_of_their_mean_size": 9.8}, "r²SCAN-D4 against ωB97M-V": {"on_each_member's_sign": {"agree": 3, "disagree": 0}, "on_each_pair's_order": {"agree": 3, "disagree": 0}, "mean_difference": 0.00667, "mean_absolute_difference_as_percent_of_the_mean_size": 2.4, "mean_absolute_difference_in_changes_between_members_as_percent_of_their_mean_size": 11.4}, "B2GP-PLYP-D3(BJ) against ωB97M-V": {"on_each_member's_sign": {"agree": 3, "disagree": 0}, "on_each_pair's_order": {"agree": 3, "disagree": 0}, "mean_difference": 0.0367, "mean_absolute_difference_as_percent_of_the_mean_size": 1.8, "mean_absolute_difference_in_changes_between_members_as_percent_of_their_mean_size": 8.3}, "CCSD(T) against ωB97M-V": {"on_each_member's_sign": {"agree": 2, "disagree": 0}, "on_each_pair's_order": {"agree": 1, "disagree": 0}, "mean_difference": -0.15, "mean_absolute_difference_as_percent_of_the_mean_size": 4.2, "mean_absolute_difference_in_changes_between_members_as_percent_of_their_mean_size": 1.0}}}]}